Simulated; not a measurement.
{"step": "SiH4* → SiH3* + H*", "covered_by": "Br*, 4 in the cell, or 3.6 a nm²", "face": "Mo(110)", "about": "Part of a network of reactions for the thermal atomic layer deposition of Mo on itself. The slab was cut from the crystal at rev-vdW-DF2's lattice (a = 3.149 Å), and is 6.7 Å thick, with its lowest 50% of atoms held. In rev-vdW-DF2's tests of this slab with Cl, CO and an adatom, a finer k-mesh than the energies' moved an energy of adsorption by up to 0.03 eV (1.5%), a wider cell (where the site was the same) by 0.02 eV (0.8%), and more held layers by 0.02 eV (0.9%), where the percentages are of those energies' mean size. ", "method": "Plane-wave PAW DFT in our DFT code. rev-vdW-DF2 made the structures and vibrations, from starts that learned potentials proposed, and r²SCAN+rVV10, optB88-vdW and RPBE are single points on those structures. optB88-vdW is close kin to rev-vdW-DF2, so their agreement shows little. RPBE has no dispersion, so it binds large fragments too weakly, to the slab and to each other. A star marks what is adsorbed. Energies are electronic, with no zero-point energy unless they say so. PET-MAD ran with D3 dispersion. The slab is Mo64, with its lowest 32 atoms held, in a cell of 1.12 nm² by 22.5 Å, with a dipole correction. Its k-mesh is 2×2 shifted for structures and 3×3 for energies, which are extrapolated from a Gaussian smearing of 0.2 eV. Each energy had a search for lower electronic states. rev-vdW-DF2's also tested for a magnet, and the other methods have spin only where it found one. In a bond or a structure the slab's atoms are marked (s) and the layer's (l), and z is from the slab's highest atom under the layer alone. Atoms count as bonded within 1.22 times the sum of their covalent radii plus 0.1 Å, and hollows of different stacking aren't told apart. Wavenumbers are with the slab held still, so by the reduced mass the stretch of a bond to one of its atoms is too low, by up to about half where that atom is much the lighter. The layer is held still too, so the stretch of a heavy atom's bond to one of its light atoms can be several times too low. The layer's copies are spectators, and whatever the equation names is added to them. Every structure has that same count, which stay whole on the slab but are arranged anew, and its energy is taken against the layer alone, as its own search arranged it, which needn't be the lowest way. What is added can squeeze the spectators into the rest of a small cell, which can cost more than on a wide face at this coverage. Only a metal atom that is added, bare or in a complex, may bond to spectators, and not if one of its ligands is their like. Any other bond to one counts as another species, and so as another step. Whether such a layer would form, or last at a process's temperature, isn't tested here. Each reactant and product is at its lowest found, in a cell of its own with the whole layer. But SiH4* was sought by landing the free molecule, so a lower form may lie behind a barrier. A path may pass through such a form, and the values still count from the given one.", "the_layer_alone_in_rev-vdW-DF2": {"copies_by_their_bonds": {"Br to 3 Mo": 4}}, "search": "The learned potential PET-MAD began 18 scans and 40 guesses with the bonds half made, tried tops in 32 further arrangements of the spectators, and refined the lowest. DFT tried 3 of its lowest paths, and a lower one may exist. Moves between sites, of the spectators too, are taken to be faster than the step.", "known_errors": ["Against 15 barriers of small molecules on Ru, Rh, Ir and NiAl, derived from measurements (three are those of functionals that match molecular beams, one of them RPBE), the mean absolute error was 0.41 eV (46% of the mean size) in rev-vdW-DF2, 0.50 (55%) in r²SCAN+rVV10, 0.35 (39%) in optB88-vdW and 0.16 (18%) in RPBE. On average rev-vdW-DF2 put the 7 from the gas 0.56 eV (77%) too low, the 5 splittings on the surface 0.29 eV (31%) too low and the 3 recombinations 0.28 eV (22%) too high. In rev-vdW-DF2, 29 differences between them of over 0.2 eV (0.87 on average) were 58% off, and 86% had the right sign. So rev-vdW-DF2 missed our pass mark (0.2 eV and 25%, with differences under 50% off and 85% right in sign). RPBE met it. Trends between faces are barely tested. No measured case had a halogen, a precursor or a large ligand, or was on Mo or a silicide.", "That check is of clean faces. Among spectators only two values were checked, water's binding among O on Ru and CO's barrier to burning among O on Rh (with 0.44 of a layer, against the measured 0.5), and the mean absolute error was 0.18 eV (20% of the mean size) in rev-vdW-DF2, 0.33 (37%) in r²SCAN+rVV10, 0.18 (21%) in optB88-vdW and 0.27 (30%) in RPBE. These are too few for a pass.", "A lower arrangement may exist. A fragment that is no step's reactant has seldom had such a start.", "Of 161 random states and tops on covered faces, a search twice as long from another seed found one lower by over 0.1 eV for 29 (18%), by 1.12 eV at most, and only a higher one for 25. It found one for 1 of the 2 that had none.", "In 14 random cases with no spin in the narrower cells, VASP's r²SCAN+rVV10 gave the saddles' heights over their two ends within 0.008 eV of this program's on average (1.0% of their mean size), and 0.04 eV at worst."], "outcome": "The top is a saddle that was converged on DFT's forces, with a negative curvature along its mode. DFT relaxations from its two sides gave the structures before and after it. Those could stop at 0.05 eV/Å, so either may be a shelf and no true minimum.", "top_above_the_reactants_eV": {"covered": {"rev-vdW-DF2": 0.05, "r²SCAN+rVV10": 0.06, "optB88-vdW": 0.05, "RPBE": 0.06, "range": "0.01 eV, of values near zero (0.01 eV without RPBE)"}, "clean": {"rev-vdW-DF2": 0.0, "r²SCAN+rVV10": 0.0, "optB88-vdW": 0.0, "RPBE": 0.0}}, "top_above_the_free_molecule_eV": {"covered": {"rev-vdW-DF2": -2.14, "r²SCAN+rVV10": -2.47, "optB88-vdW": -1.94, "RPBE": -1.38, "range": "1.09 eV, 55% of their mean size (0.53 eV without RPBE)", "signs": "agree"}, "clean": {"rev-vdW-DF2": -2.45, "r²SCAN+rVV10": -2.78, "optB88-vdW": -2.26, "RPBE": -1.83}}, "top_above_the_products_eV": {"covered": {"rev-vdW-DF2": 0.57, "r²SCAN+rVV10": 0.63, "optB88-vdW": 0.54, "RPBE": 0.56, "range": "0.09 eV, 16% of their mean size (0.09 eV without RPBE)"}, "clean": {"rev-vdW-DF2": 0.37, "r²SCAN+rVV10": 0.4, "optB88-vdW": 0.36, "RPBE": 0.36}}, "reaction_energy_eV": {"covered": {"rev-vdW-DF2": -0.52, "r²SCAN+rVV10": -0.57, "optB88-vdW": -0.48, "RPBE": -0.49, "range": "0.09 eV, 17% of their mean size (0.09 eV without RPBE)", "signs": "agree"}, "clean": {"rev-vdW-DF2": -0.37, "r²SCAN+rVV10": -0.39, "optB88-vdW": -0.36, "RPBE": -0.36}}, "rise_of_the_top_from_the_clean_face_eV": {"rev-vdW-DF2": 0.31, "r²SCAN+rVV10": 0.31, "optB88-vdW": 0.33, "RPBE": 0.45, "range": "0.14 eV, 40% of their mean size (0.02 eV without RPBE)", "signs": "agree"}, "entrance": "PET-MAD pressed the molecule through the layer onto the slab and lifted it off in several ways, and DFT relaxed only the highest point of the lowest one or two, with the height of its centre held and springs that keep its bonds from stretching far, which can raise it. A point whose layer then moved by over 0.8 Å is passed over, so the easiest way in may be lower. It lay 4.6 Å from the slab, and at -0.14 eV against the free molecule in rev-vdW-DF2. So no clear barrier over the gas was seen, but the potential may hide one further in.", "rates": {"about": "By transition-state theory, at kT/h over the highest in free energy of the top and the two sides, with no tunnelling, diffusion or count of equivalent paths. Where two fragments meet, a constant is per site, and is to be multiplied by both coverages. The adsorbate's atoms vibrate harmonically on a rigid slab, with imaginary modes and those under 50 cm⁻¹ raised to that, which understates the entropy of what is loosely bound. They leave out the layer's own vibrations and the entropy of its arrangements.", "°C": [200, 300, 400], "forward": {"rev-vdW-DF2_zero_point_change_to_the_top_eV": -0.02, "rev-vdW-DF2_prefactor_over_the_top_at_300_°C_per_s": "5.3e+12", "log10_rate_constant_per_s": {"rev-vdW-DF2": [12.4, 12.5, 12.5], "r²SCAN+rVV10": [12.3, 12.4, 12.5], "optB88-vdW": [12.4, 12.5, 12.5], "RPBE": [12.3, 12.4, 12.4], "range": [0.1, 0.1, 0.1], "range_without_RPBE": [0.1, 0.1, 0.0]}}, "backward": {"rev-vdW-DF2_zero_point_change_to_the_top_eV": 0.02, "rev-vdW-DF2_prefactor_over_the_top_at_300_°C_per_s": "3.0e+12", "log10_rate_constant_per_s": {"rev-vdW-DF2": [6.2, 7.3, 8.1], "r²SCAN+rVV10": [5.6, 6.8, 7.6], "optB88-vdW": [6.5, 7.6, 8.3], "RPBE": [6.3, 7.4, 8.1], "range": [0.9, 0.8, 0.7], "range_without_RPBE": [0.9, 0.8, 0.7]}}, "from_the_gas": {"about": "Of an ideal gas that is trapped at every collision, and then either leaves or takes this step, on 15 sites a nm². It assumes a free way to where the path begins, which may be a ready hole in the layer, so the real chance may be orders of magnitude lower.", "collisions_per_site_and_s_at_10_Pa": [14000.0, 13000.0, 12000.0], "log10_chance_per_collision_if_the_way_in_is_free": {"rev-vdW-DF2": [0.0, 0.0, 0.0], "r²SCAN+rVV10": [0.0, 0.0, 0.0], "optB88-vdW": [0.0, 0.0, 0.0], "RPBE": [0.0, 0.0, 0.0], "range": [0.0, 0.0, 0.0], "range_without_RPBE": [0.0, 0.0, 0.0]}}}, "in_rev-vdW-DF2": {"apart": {"SiH4*": "Si to 3 Mo; H to 1 Mo (×3)", "H*": "H to 3 Mo", "SiH3*": "Si to 4 Mo; H to 1 Mo (×2)"}, "along_the_path": {"before": {"eV_against_the_top_on_the_structures_mesh": -0.04, "parting_Si1–H4_Å": 1.72, "bonded": "Si to 3 Mo; H to 1 Mo (×3)"}, "top": {"eV_against_the_top_on_the_structures_mesh": 0.0, "parting_Si1–H4_Å": 1.9, "bonded": "Si to 3 Mo; H to 1 Mo (×3)"}, "after": {"eV_against_the_top_on_the_structures_mesh": -0.08, "parting_Si1–H4_Å": 2.34, "bonded": "Si to 3 Mo; H to 1 Mo (×2); H to 2 Mo"}}, "at_the_top": {"bonds_to_the_slab_Å": {"Si1–Mo(s)": [2.48, 2.53, 2.62], "H2–Mo(s)": [1.85], "H4–Mo(s)": [1.8], "H5–Mo(s)": [1.88]}, "own_bonds_Å": {"Si1–H2": 1.71, "Si1–H3": 1.49, "Si1–H4": 1.9, "Si1–H5": 1.7}, "bader_charge_e": -0.68, "bader_charges_e": {"Si1": 1.41, "H2": -0.53, "H3": -0.62, "H4": -0.39, "H5": -0.55}, "work_function_eV": {"the_layer_alone": 4.43, "with_it": 4.43}, "wavenumbers_cm-1": "370i 189 219 343 443 548 574 646 691 1116 1144 1381 1477 1597 2138", "to_the_nearest_spectators_Å": ["H4–Br(l) 3.06", "H2–Br(l) 3.61", "Si1–Br(l) 3.85"], "structure_Å": "Si1 0.00 0.00 1.85; H2 1.19 1.23 1.80; H3 0.09 -0.20 3.33; H4 -1.32 -1.33 1.56; H5 -1.34 1.04 1.88; Mo(s) -0.47 -1.56 -0.02; Mo(s) -1.49 1.12 0.01; Mo(s) 1.30 1.07 -0.04; Br(l) -3.60 -3.31 2.07; Br(l) 4.38 2.89 2.09; Br(l) 3.75 -0.82 2.15"}}, "notes": ["The clean face's top is no saddle."], "doubts": ["Some of these results are doubtful; see the notes after them."], "notes_on_the_results": {"doubts": ["In rev-vdW-DF2 1 of 6 starts of SiH4* didn't stay as they were. The lowest of those became SiH3* + H*, 0.38 eV below the given state, which may be short-lived.", "On PET-MAD 36 of 56 starts of SiH4* broke up, so it may split where it reaches the slab, as most of those starts put it in a ready hole in the layer. Its state is only the lowest that stayed whole.", "In rev-vdW-DF2 1 of 2 starts of SiH4* on the clean face didn't stay as they were. The lowest of those became SiH3* + H*, 0.32 eV below the given state, which may be short-lived.", "On PET-MAD 29 of 32 starts of SiH4* on the clean face broke up, so it may split as it lands. Its state is only the lowest that stayed whole.", "In rev-vdW-DF2 2 of 5 starts of SiH3* didn't stay as they were. The lowest of those became SiH2* + H*, 0.18 eV below the given state, which may be short-lived."]}, "run_times": ["a search for a fragment's layers with the learned potential PET-MAD (78 atoms): 1,186 s on 16 vCPUs (AMD EPYC).", "anneals by molecular dynamics, and relaxations with a learned potential, and not DFT (68 atoms): 87 s on one shared H100.", "relaxations with a learned potential, and not DFT (68 atoms): 1 s on one shared H100.", "rev-vdW-DF2 relaxation of a slab in our DFT code, 4 runs (68 atoms): 43 to 48 s each on 16 vCPUs (AMD EPYC).", "rev-vdW-DF2 single point on a slab in our DFT code, with a search for lower electronic states, 3 runs (68 to 73 atoms): 23 to 387 s each on 16 vCPUs (AMD EPYC, Intel Xeon).", "a search for a fragment's poses with the learned potential PET-MAD (69 atoms): 153 s on 16 vCPUs (AMD EPYC).", "a search for a step's saddles with the learned potential PET-MAD, 2 runs (69 to 73 atoms): 447 to 586 s each on 16 vCPUs (AMD EPYC).", "a search for a fragment's poses among spectators with the learned potential PET-MAD (73 atoms): 385 s on 16 vCPUs (Intel Xeon).", "rev-vdW-DF2 search for a saddle and its ends in our DFT code, with the learned potential PET-MAD choosing the steps (73 atoms): 1,225 s on 16 vCPUs (Intel Xeon).", "r²SCAN+rVV10 single point on a slab in our DFT code, with a search for lower electronic states, 2 runs (68 to 73 atoms): 98 to 186 s each on 16 vCPUs (AMD EPYC).", "optB88-vdW single point on a slab in our DFT code, with a search for lower electronic states, 2 runs (68 to 73 atoms): 29 to 56 s each on 16 vCPUs (AMD EPYC, Intel Xeon).", "RPBE single point on a slab in our DFT code, with a search for lower electronic states, 2 runs (68 to 73 atoms): 28 to 67 s each on 16 vCPUs (AMD EPYC).", "rev-vdW-DF2 force constants of an adsorbate by finite differences in our DFT code (73 atoms): 377 s on 16 vCPUs (AMD EPYC)."]}